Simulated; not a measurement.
{"formula": "AlPO4", "space_group": "P3_121", "property": "doping limits", "method": {"name": "r²SCAN supercells of the charged native defects, at one k-point, corrected for their size, and set against HSE06's band edges", "program": "VASP 6.6.1, with our DFT code for the band edges and the permittivity, and pydefect 0.10.1 for the correction", "known_error": "Where two crystals' limits differed by 0.75 eV or more, the one with the lower value had reached the higher measured carrier density in 26 of 26 p-type pairs, mostly against three oxides, and 36 of 47 n-type ones, and in wide gaps the limits can be too hopeful by 0.7 eV or more."}, "notes": ["A limit is the Fermi level at which the first of these native defects costs nothing, and says nothing of whether a dopant dissolves or is shallow.", "The remaining notes are on the crystal's structure and ground state.", "The gap in r²SCAN is typically 20 to 30% too narrow, by our tests."], "caution": "Some of these results are doubtful; see the notes after them.", "structure": {"cell": {"a": 4.952, "c": 10.972}, "sites": [["Al", "3a", 0.4658, 0, "1/3"], ["P", "3b", 0.4659, 0, "5/6"], ["O", "6c", 0.1229, 0.7069, 0.2694], ["O", "6c", 0.1557, 0.7413, 0.7833]], "relaxed_in": "r²SCAN", "starting_structure": "a measured one from the Crystallography Open Database"}, "values": {"host_band_gap_eV": 7.71, "p_type_limit_above_valence_band_eV": 0.6, "n_type_limit_below_conduction_band_eV": null, "growth_for_these_limits": "the best for each doping", "are_only_lower_bounds": true}, "ground_state": {"method": "r²SCAN", "program": "our DFT code", "energy_above_hull_meV_per_atom": 0, "magnetic_order": "none"}, "notes_on_the_results": {"notes": ["The limits are from vacancies of Al, P and O; the vacancy of a whole PO₄ ion; interstitial Al, P and O; the antisites O on Al, O on P, Al on O, P on O, P on Al and Al on P. Net charges are in brackets, with any spin. With its electrons paired, each is taken at its usual charges, or, if it has none, at growing charges of both signs, up to one that is too great for it, and beyond 4 only as far as its ions' full charges lead. Unpaired electrons are tried where one of those states has a level for them. A listed state needn't be the defect's stable one anywhere in the gap, and at a high charge may include carriers that the host traps beside it. No molecular ion was calculated as an interstitial. The supercell has 72 atoms, and its images lie 9.9 Å apart. There, at one mean-value k-point, away from Γ, VASP relaxed 100 defect structures with PBEsol, and then, with r²SCAN, each defect's best at each charge that it held. A relaxation stops, often at its first step in the second functional, once it is predicted to gain under 4 meV more in the first or 8 meV in the second, and that gain is counted. One that runs out of steps may have up to 50 meV left. The size correction (after Kumagai and Oba) uses a static permittivity of 4.5.", "Aligned by the mean electrostatic potential, HSE06's valence-band top lies 0.88 eV below r²SCAN's, and its conduction-band bottom 0.31 eV above r²SCAN's, whose gap is 6.53 eV with the supercell's settings. The chemical potentials are bounded by the crystal's competing phases, calculated in our DFT code with r²SCAN at 0 K, and by O₂ at 1000 K and 1 bar, with free energies from CODATA and the NIST-JANAF tables. Any lower form of its own formula is ignored.", "p-type limit: 0.60 eV, counted from the valence-band top into the gap. With the Fermi level there, P on Al (2+) and interstitial Al (3+) cost nothing. This is in the growth that favours p-type doping most, with chemical potentials, counted from the elements at 0 K, of −6.61 eV for Al, −6.15 eV for P and −1.10 eV for O, in equilibrium with O₂ gas at 1000 K and 1 bar.", "In that growth, with the Fermi level at the valence-band top, the formation energies, in the order in which the donors would pin it, are −1.21 eV for P on Al (2+), −1.81 eV for interstitial Al (3+), −1.03 eV for the O vacancy (2+), −1.29 eV for the PO₄ vacancy (3+), 1.65 eV for Al on O (3+), 2.37 eV for Al on O (4+, spin 1/2), 5.02 eV for interstitial P (5+), 2.20 eV for interstitial Al (2+, spin 1/2), 5.02 eV for interstitial P (4+, spin 1/2), 2.55 eV for the PO₄ vacancy (2+, spin 1/2), 7.36 eV for P on O (3+), 2.63 eV for the O vacancy (+, spin 1/2), 5.47 eV for Al on O (2+, spin 1/2), 5.63 eV for O on P (2+, spin 1/2), 3.06 eV for P on Al (+, spin 1/2), 7.51 eV for O on Al (2+, spin 3/2), 7.88 eV for P on O (2+, spin 1/2), 7.69 eV for O on Al (+, spin 1), 8.10 eV for O on P (+), 8.67 eV for Al on O (+) and 9.47 eV for P on O (+). Where a defect costs more at a greater charge, by these energies it never takes that charge with the Fermi level in the gap. For a lower form of Al on O (+), Al on O (5+), a lower form of P on O (+), a lower form of P on O (3+) and P on O (5+) there is only a rough estimate from PBEsol, by which each would pin the Fermi level later. P on Al (2+) has 4 O at 1.53 Å, where Al had 4 O at 1.74 Å.", "n-type limit: not settled, since the whole cell rearranged around the Al vacancy (3−), the P vacancy (5−) and O on Al (5−), which might pin first. The structures that did settle put it at 0.68 eV or more, counted from the conduction-band bottom into the gap. With the Fermi level at that value, Al on P (2−) and interstitial O (2−) cost nothing. This is with chemical potentials, counted from the elements at 0 K, of −3.38 eV for Al, 0.00 eV for P and −3.45 eV for O, in equilibrium with elemental P.", "In that growth, with the Fermi level at the conduction-band bottom, the formation energies, in the order in which the acceptors would pin it, are −1.35 eV for Al on P (2−), −1.35 eV for interstitial O (2−), 0.08 eV for P on O (−), 2.09 eV for interstitial O (−, spin 1/2), 2.63 eV for Al on P (−, spin 1/2), 6.30 eV for Al on O (2−, spin 1/2), 6.67 eV for Al on O (−) and 9.89 eV for O on Al (−). For a lower form of O on Al (−), O on Al (3−), O on Al (2−), O on P (−), O on P (3−), O on P (5−), O on P (7−) and Al on O (3−) there is only a rough estimate from PBEsol, by which each would pin the Fermi level later. Al on P (2−) has 4 O at 1.74 Å, where P had 4 O at 1.53 Å.", "HSE06 often falls short in a gap this wide. DD-RSH-CAM, a hybrid whose exact exchange follows the crystal's screening in r²SCAN, puts the band edges 10.9 eV apart, by our DFT code and without spin–orbit coupling. In oxides that is often 0.5 eV or more too wide. With its edges in place of HSE06's, the same defects would give a p-type limit of 2.88 eV. That can't be trusted across so large a difference, but the limits from HSE06 are probably too hopeful.", "The PO₄ vacancy (4+), O on Al (3+), O on P (3+) and P on O (7+) are left out, since each doesn't hold that charge here, and takes electrons from the valence band or from distant atoms. P on O (3−) and P on O (2−) are left out, since each doesn't hold that charge here, and gives electrons to the conduction band or to distant atoms. Whether a defect holds a charge was tested only in PBEsol or r²SCAN, so a state that is left out might be held with the Fermi level between r²SCAN's band edge and HSE06's. The p-type limit lies beyond r²SCAN's own band edge, so such a state could pin the Fermi level sooner.", "A self-trapped hole in the perfect crystal, which isn't counted here, costs nothing with the Fermi level 0.79 eV above the valence-band top, so by this method it pins the Fermi level there first."]}, "run_times": {"this_property": ["Our DFT code, r²SCAN single point (18 atoms, 75 k-points): 11 s on 4 vCPUs (AMD EPYC).", "Our DFT code, HSE06 single point with band energies (18 atoms, 36 k-points, bands at 1 k-point): 36 s on 16 vCPUs (AMD EPYC).", "Our DFT code, r²SCAN single point with band energies (18 atoms, 108 k-points, bands at 4 k-points): 8 s on 4 vCPUs (AMD EPYC).", "Our DFT code, r²SCAN DFPT Γ-point phonons, permittivity and Born charges with their ground state (18 atoms, 75 k-points, further k-points of its own for the field's response): 34 s on 16 vCPUs (AMD EPYC).", "pydefect, finite-size charge corrections, 132 runs: 2 to 5 s each on 4 vCPUs (AMD EPYC), summing to 4.6 min.", "Our DFT code, r²SCAN DFPT permittivity and Born charges with their ground state (18 atoms, 75 k-points, further k-points of its own for the field's response): 10 s on 16 vCPUs (AMD EPYC).", "Our DFT code, RPA@r²SCAN dielectric matrix at one q-point with its ground state (18 atoms, 4 k-points, 972 empty bands, 150 eV screening cutoff): 15 s on 16 vCPUs (AMD EPYC).", "Our DFT code, DD-RSH-CAM single point (18 atoms, 36 k-points): 34 s on 16 vCPUs (AMD EPYC).", "Our DFT code, DD-RSH-CAM's screened stand-in single point with band energies (18 atoms, 36 k-points, bands at 1 k-point): 49 s on 16 vCPUs (AMD EPYC).", "Its runs, timed or not, include those on the perfect crystal, and any on an element, but not those behind its hull of competing phases."]}}